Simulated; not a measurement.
{"formula": "Rb2CoCrSe4", "space_group": "Fddd", "property": "effective masses", "method": {"name": "r²SCAN+rVV10 without spin–orbit coupling or phonons, as the bare bands' conductivity masses, averaged over each edge's carriers at 300 K", "program": "The DFT code and BoltzTraP2 26.3.1"}, "notes": ["A carrier's mass is the harmonic mean over directions.", "The distance to the next band is the least at one k-point, among the states within 0.1 eV of the edge.", "The moments are held in their order, which a real crystal may have lost at 300 K. Another order, even of nearly the same energy, can halve or double a heavy mass.", "Values are capped at 50 mₑ. A heavier mass is only rough, and the interpolation's noise can make it far too light.", "Coordinates of k are in the reciprocal axes of the conventional cell.", "The remaining notes are on the crystal's structure and ground state.", "r²SCAN's large moments can open a gap in a chalcogenide or pnictide of Fe, Co or Ni that is really a metal, as FeSe is, though a real gap may also be over twice as wide.", "r²SCAN+rVV10 can choose the wrong magnetic order, or give one to a crystal that really has none."], "caution": "Some of these results are doubtful; see the notes after them.", "values": {"electron_mass_mₑ": 3.9, "electron_masses_by_direction_mₑ": {"along a": 1.7, "along b": 5.5, "along c": "over 50"}, "electron_density_of_states_mass_mₑ": 4.6, "effective_density_of_conduction_states_at_300_K_per_cm3": 2.5e+20, "conduction_bottom_at": "zone-boundary point k = (0, 0, 1)", "distance_to_the_next_conduction_band_of_its_spin_eV": 0.05, "hole_mass_mₑ": 3.0, "hole_masses_by_direction_mₑ": {"along a": 1.1, "along b": 20, "along c": "over 50"}, "hole_density_of_states_mass_mₑ": 6.8, "effective_density_of_valence_states_at_300_K_per_cm3": 4.4e+20, "valence_top_at": "zone-boundary point k = (0.5, 0.5, 0.5)", "distance_to_the_next_valence_band_of_its_spin_eV": 0.26}, "structure": {"origin_choice": 2, "cell": {"a": 5.608, "b": 13.537, "c": 24.06}, "sites": [["Rb", "16g", 0.125, 0.125, 0.4448], ["Co", "8a", 0.125, 0.125, 0.125], ["Cr", "8b", 0.125, 0.125, 0.625], ["Se", "32h", 0.119, 0.2797, 0.9312]], "relaxed_in": "r²SCAN+rVV10", "starting_structure": "a calculated one from the Alexandria database"}, "ground_state": {"method": "r²SCAN+rVV10", "program": "dft", "energy_above_hull_meV_per_atom": 43, "magnetic_order": "antiferromagnetic"}, "notes_on_the_results": {"notes": ["Electrons, whose edge lies at the zone-boundary point k = (0, 0, 1): 1.68 mₑ along a, 5.53 along b and 2600 along c, with a harmonic mean of 3.87. Their density-of-states mass, with all bands and valleys, is 4.61 mₑ. At the edge's own wavevector, the next band of its spin lies 0.20 eV higher. Among the states within 0.1 eV of the edge, that vertical distance falls to about 0.05 eV.", "Holes, whose edge lies at the zone-boundary point k = (0.5, 0.5, 0.5): 1.07 mₑ along a, 20.1 along b and 240 along c, with a harmonic mean of 3.02. Their density-of-states mass, with all bands and valleys, is 6.80 mₑ. At the edge's own wavevector, the next band of its spin lies 0.32 eV lower. Among the states within 0.1 eV of the edge, that vertical distance falls to about 0.26 eV.", "HSE06 puts the conduction bottom near k = (0.33, 0, 0), so the electrons' masses may differ from these.", "The gap of these bands, 0.13 eV, is well under HSE06's, 1.21, but HSE06 can overstate the gaps of such compounds, so either may be the nearer.", "The real crystal may be a metal, without these band edges."], "on_the_method": {"known_error": "We have no test on magnets or on bands as narrow as its electrons' and holes', whose masses depend strongly on the functional, and whose real carriers often hop as small polarons."}}, "run_times": {"this_property": ["r²SCAN+rVV10 single point with band energies, 6 runs (16 atoms, 120 k-points, spin-polarised): from 25 s (bands at 1 k-point) to 94 s (bands at 320 k-points) on 16 vCPUs (AMD EPYC), summing to 5.8 min.", "BoltzTraP2, band interpolation and Boltzmann transport (16 atoms, 8 bands, 239 irreducible k-points): 3 s on 4 vCPUs (AMD EPYC).", "Together these used 92 vCPU-minutes."]}}